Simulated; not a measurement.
{"formula": "C13H10CdFNO5", "space_group": "P-1", "property": "refractive index and optical absorption", "method": {"name": "r²SCAN+rVV10 by independent particles, moved to HSE06's gap, without excitons, local fields, phonons or spin–orbit coupling", "program": "dft", "known_error": "In our tests on 54 crystals with direct gaps over 1.2 eV, it missed the refractive index measured below the gap by 3% on average, while Abbe numbers were about a quarter too high, and absorption near the edge was often only half the measured."}, "notes": ["Local fields would lower the index and the absorption most for light polarised perpendicular to its chains.", "Coordinates of k are in the reciprocal axes of the conventional cell.", "The remaining notes are on the crystal's structure and ground state.", "The gap in r²SCAN+rVV10 is typically 20 to 30% too narrow, by our tests."], "values": {"refractive_index_at_long_wavelengths": 1.74, "electronic_permittivity": 3.04, "refractive_index_at_589_nm": 1.78, "refractive_index_at_589_nm_by_polarisation": {"at 41° from c": 1.52, "at 15° from a": 1.9, "at 49° from b": 1.91}, "birefringence_at_long_wavelengths": 0.354, "birefringence_at_589_nm": 0.392, "abbe_number": 24, "onset_of_direct_absorption_at_1_per_μm_eV": 4.48, "onset_above_band_gap_eV": 0.15, "onset_of_direct_absorption_at_10_per_μm_eV": 4.93, "direct_absorption_at_589_nm_per_μm": 0, "efficiency_of_an_ideal_solar_cell_0.5_μm_thick_by_direct_absorption_percent": 0.0}, "structure": {"cell": {"a": 7.844, "b": 8.059, "c": 10.848, "alpha": 84.07, "beta": 72.27, "gamma": 75.67}, "sites": [["N", "2i", 0.1229, 0.1082, 0.123], ["H", "2i", 0.036, 0.7614, 0.3088], ["H", "2i", 0.0524, 0.7191, 0.9623], ["H", "2i", 0.0598, 0.6067, 0.6696], ["H", "2i", 0.0748, 0.5122, 0.1356], ["H", "2i", 0.102, 0.8285, 0.4942], ["H", "2i", 0.2652, 0.1329, 0.7415], ["H", "2i", 0.2612, 0.5701, 0.0816], ["H", "2i", 0.282, 0.922, 0.2132], ["H", "2i", 0.4041, 0.9112, 0.4075], ["H", "2i", 0.3845, 0.4464, 0.3238], ["Cd", "2i", 0.3535, 0.2352, 0.0087], ["C", "2i", 0.0104, 0.8767, 0.2502], ["C", "2i", 0.0384, 0.8344, 0.9019], ["C", "2i", 0.1476, 0.9656, 0.1977], ["C", "2i", 0.156, 0.0653, 0.7777], ["C", "2i", 0.1806, 0.9189, 0.856], ["C", "2i", 0.1905, 0.6432, 0.632], ["C", "2i", 0.2146, 0.7674, 0.5334], ["C", "2i", 0.3135, 0.437, 0.7928], ["C", "2i", 0.3351, 0.5657, 0.6833], ["C", "2i", 0.3487, 0.8598, 0.8991], ["C", "2i", 0.382, 0.8153, 0.4848], ["C", "2i", 0.4775, 0.2646, 0.4623], ["C", "2i", 0.5036, 0.6121, 0.6358], ["O", "2i", 0.1557, 0.4208, 0.8606], ["O", "2i", 0.2062, 0.4786, 0.1309], ["O", "2i", 0.3763, 0.7168, 0.9572], ["O", "2i", 0.4571, 0.9602, 0.8795], ["O", "2i", 0.4595, 0.3491, 0.8154], ["F", "2i", 0.3129, 0.2212, 0.5094]], "relaxed_in": "r²SCAN+rVV10", "starting_structure": "a measured one from the Crystallography Open Database"}, "ground_state": {"method": "r²SCAN+rVV10", "program": "dft", "energy_above_hull_meV_per_atom": 209, "magnetic_order": "none"}, "notes_on_the_results": {"notes": ["Every transition is moved up by 0.84 eV, which makes the least direct gap 4.35 eV, as in HSE06. That is also its band gap, to within 0.02 eV.", "The transition across r²SCAN+rVV10's least direct gap, at the zone-boundary point k = (0.5, 0, 0), is forbidden or nearly so: its Kane energy 2|p|²/m is under 0.01 eV. The first transition at that point whose mean Kane energy is 1 eV or more lies 0.83 eV higher.", "Some polarisation reaches 1 per μm at 4.35 eV, and at 4.77 eV all of them do, a spread of 0.42 eV. The first polarisation lies at 48° from a and the last at 14° from b, 55° apart. In between, the strongest absorption falls back to 1.5 per μm, at 4.61 eV.", "Up to 11 eV, the mean ε₂, smoothed by 0.1 eV, has peaks of 4.2 at 5.6 eV, 4.3 at 6.1 eV, 1.8 at 8.1 eV and 1.5 at 8.6 eV.", "The onsets share the error of HSE06's gap. In our tests on crystals other than halides to which it gave 4 to 6 eV, HSE06 missed 14 measured band gaps by 0.4 eV on average, nearly always too narrow, and 28 edges of absorption by as much, either way.", "The remaining notes are on the crystal's structure and ground state.", "Its volume ends 7% smaller than in the measured structure from which it began. The calculation leaves out thermal and zero-point expansion."]}, "run_times": {"this_property": ["HSE06 single point with band energies (62 atoms, 12 k-points, bands at 7 k-points): 25 s on 32 vCPUs (AMD EPYC).", "r²SCAN+rVV10 single point with independent-particle optics (62 atoms, 36 k-points, 276 bands, k·p interpolation between the k-points): 68 s on 16 vCPUs (AMD EPYC).", "r²SCAN+rVV10 single point with independent-particle optics (62 atoms, 36 k-points, 1 k-point for the optics, 95 empty bands): 42 s on 16 vCPUs (AMD EPYC).", "Together these used 43 vCPU-minutes."]}}